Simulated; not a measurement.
{"formula": "Pd3P2S8", "space_group": "P-3m1", "property": "relaxed structure and ground state", "method": {"name": "r²SCAN+D3", "program": "dft", "in_general": "The crystal is relaxed with density functional theory in a plane-wave PAW code, using r²SCAN+D3, with spin. That is r²SCAN, a meta-GGA functional, with the D3(BJ) correction for dispersion forces. DFT starts from a learned potential's guess (PET-MAD or PET-OMat) where that lies near the starting structure, and from the starting structure too where the guess goes far. A few collinear magnetic orders are tried wherever a moment survives, and the relaxation keeps the starting symmetry unless such an order lowers it. All this is at 0 K, for perfectly ordered crystals, without zero-point energy, spin–orbit coupling or a Hubbard U. D3 adds an attraction between pairs of atoms, whose strength goes by their elements and their numbers of neighbours. It is used with Becke–Johnson damping and without its three-body term. D4 has one, but its pair terms differ too, since they depend on charges and have other fitted numbers. In the binding between layers, chains or molecules, that difference outweighed the triples in about half of 38 crystals that we compared. For some elements the pairs' strength can change abruptly with the number of neighbours, which put steps of up to 75 meV per atom in the energies of their measured crystals as we scaled the cells. Such steps turned up with Cr, Mn, Fe, Co, Ni, Ge, Mo, Tc, Ru, Pd, In, Sn, W, Re, Tl and Pb, though seldom with some of them."}, "notes": ["The dispersion term of r²SCAN+D3 can change abruptly with an atom's number of neighbours. As we scaled measured crystals' cells, this put steps of up to 2 meV per atom in the energies of some with Pd. We didn't check this crystal or its elements' references for such a step. One could make its cell and energy wrong."], "values": {"volume_Å3_per_atom": 22.78, "density_g_per_cm3": 3.58, "formation_energy_eV_per_atom": -0.374, "band_gap_eV": 1.7, "least_direct_gap_eV": 1.84, "magnetic_order": "none"}, "structure": {"cell": {"a": 6.879, "c": 7.227}, "sites": [["Pd", "3e", 0.5, 0, 0], ["P", "2d", "1/3", "2/3", 0.3335], ["S", "2d", "1/3", "2/3", 0.5976], ["S", "6i", 0.1795, 0.8205, 0.1876]], "relaxed_in": "r²SCAN+D3", "starting_structure": "a measured one from the Crystallography Open Database", "before_relaxation": {"space_group": "P-3m1", "cell": {"a": 6.836, "c": 7.239}, "sites": [["Pd", "3e", 0.5, 0, 0], ["P", "2d", "1/3", "2/3", 0.3], ["S", "2d", "1/3", "2/3", 0.58], ["S", "6i", 0.174, 0.826, 0.177]]}}, "measured": ["Measured at an unlisted temperature: a = 6.836 Å and c = 7.239 Å (Bither et al., Journal of Solid State Chemistry 3, 300, 1971; COD 1527147). The relaxed volume is 1.1% larger. In the measured cell, the relaxed fractional coordinates put every atom within 0.25 Å of its measured place."], "notes_on_the_results": {"notes": ["Relaxed Pd₃P₂S₈: space group P-3m1, 13 atoms in the primitive cell, 22.78 Å³ per atom, 3.58 g/cm³", "Neighbours: Pd has 4 S at 2.35 Å [PdS₄ square, angles 85 to 95°]. P has 4 S (1 at 1.91 and 3 at 2.11 Å). S1 has 1 P at 1.91 Å. S2 has 1 P at 2.11 Å and 2 Pd at 2.35 Å. The shortest Pd–Pd distance is 3.44 Å.", "The strongest bonds, judged by their lengths, form layers, and the shortest contact between those is Pd–S at 3.52 Å.", "DFT ends in this structure both from the starting structure and from a learned potential's guess.", "Formation energy: −0.374 eV per atom, from fcc Pd (space group Fm-3m, ferromagnetic in r²SCAN+D3, unlike the real metal; the moments lower it by about 10 meV per atom), black P (space group Cmce; measured enthalpies start from red P or else from white P, which lies higher) and orthorhombic S₈ (space group Fddd).", "Magnetism: no moments survive from a start with parallel spins.", "Band gap (r²SCAN+D3): 1.70 eV, indirect, from A to K. The least direct gap is 1.84 eV, at K."]}, "run_times": {"this_calculation": ["r²SCAN+D3 single point, 2 runs (13 atoms, 48 k-points, spin-polarised): 8 to 9 s each on 4 vCPUs (AMD EPYC).", "r²SCAN+D3 relaxation, 3 runs (13 atoms): from 7 s (3×3×3 k-mesh, 4 steps) to 22 s (48 k-points, 8 steps) on 4 vCPUs (AMD EPYC), summing to 43 s.", "r²SCAN+D3 relaxation (13 atoms, 144 k-points, 2 steps): 4 s on 16 vCPUs (AMD EPYC).", "r²SCAN+D3 single point with band energies, 2 runs (13 atoms, 48 k-points): 8 s (bands at 19 k-points) and 10 s (bands at 40 k-points) on 4 vCPUs (AMD EPYC).", "s-dftd3, D3 dispersion energies at several volumes (13 atoms): 1 s on 4 vCPUs (AMD EPYC).", "Together these used 6.3 vCPU-minutes."]}}